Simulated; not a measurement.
{"series": "Wet etching by HF, with 3 further water molecules: Si(OH)₃ bound to an organic group", "what_changes": "the group that leaves", "about": "These values are gathered from the members' own records, and the series may have further members that aren't given here. A pair of members is compared in the methods that have both. The methods disagree on it if two put it in opposite orders, each by more than any stated margin, and it's otherwise too close to tell if one is within that margin. Signs are counted likewise. A percentage is null where the mean size is within the margin. Agreement between methods doesn't show that they're right.", "quantities": [{"quantity": "the free-energy barrier at 25 °C, in kJ/mol, as the largest rise from the separate reactants, their complex or an intermediate", "methods_and_checks": ["Each cluster is a free molecule, whose name gives the bond that breaks after a dash, or as atoms 1 and 2 of its SMILES, and one step's rate isn't a film's etch rate. The functionals' values are def2-TZVPD single points by PySCF 2.15.1, in SMD water unless another continuum is named, on B3LYP-D4's structures, which a learned potential proposed, and with B3LYP-D4's vibrations. Any CCSD(T) is Psi4 1.11's DLPNO, with MP2's correction to the basis limit and ωB97M-V's solvation. The separate reactants are the cluster alone, and the etchant with its waters, each at 1 mol/L but for water, which is pure. Every method's barrier is along the path whose top is the lowest found by ωB97M-V, though it may start from a minimum beside that path, and every method's highest free energy is on that same path, which needn't be the lowest by the other methods. These calculations missed their check against measurements. ωB97M-V's barriers are 13 kJ/mol (17%) off on average for molecules in water, and order 49 of 53 clearly different pairs rightly, but its differences are about as far off as the measured ones are large. Against films' etch rates it's 27 kJ/mol (30%) off for Si, Ge and their compounds, and 44 (54%) too low for metals' oxides. It orders only 24 of 35 clear pairs of films rightly, and wrongly makes nitride faster than silica in dilute HF, and Ge slower than Si in H₂O₂."], "members": [{"member": "Si(OH)₃–CH₃", "note": "Associative.", "ωB97M-V": 161.0, "PBE0-D3(BJ)": 159.4, "r²SCAN-D4": 145.7, "LC-ωPBE-D3(BJ)": 165.0, "CCSD(T)": 170.2, "ωB97M-V in C-PCM": 165.1}, {"member": "Si(OH)₃–C₂H₅", "note": "Associative. Its record lists a doubt.", "ωB97M-V": 161.6, "PBE0-D3(BJ)": 161.2, "r²SCAN-D4": 146.9, "LC-ωPBE-D3(BJ)": 165.6, "CCSD(T)": 171.3, "ωB97M-V in C-PCM": 162.4}, {"member": "Si(OH)₃–CH=CH₂", "note": "Associative.", "ωB97M-V": 135.8, "PBE0-D3(BJ)": 130.1, "r²SCAN-D4": 111.8, "LC-ωPBE-D3(BJ)": 140.7, "CCSD(T)": 143.9, "ωB97M-V in C-PCM": 143.1}, {"member": "Si(OH)₃–C≡CH", "note": "Associative.", "ωB97M-V": 80.7, "PBE0-D3(BJ)": 82.6, "r²SCAN-D4": 75.2, "LC-ωPBE-D3(BJ)": 92.7, "CCSD(T)": 91.7, "ωB97M-V in C-PCM": 94.6}, {"member": "Si(OH)₃–C₆H₅", "note": "Direct.", "ωB97M-V": 126.1, "PBE0-D3(BJ)": 124.7, "r²SCAN-D4": 109.0, "LC-ωPBE-D3(BJ)": 129.2, "ωB97M-V in C-PCM": 133.7}, {"member": "Si(OH)₃–CH₂OH", "note": "Associative.", "ωB97M-V": 152.7, "PBE0-D3(BJ)": 147.4, "r²SCAN-D4": 131.5, "LC-ωPBE-D3(BJ)": 153.7, "CCSD(T)": 163.6, "ωB97M-V in C-PCM": 156.2}, {"member": "Si(OH)₃–CH₂NH₂", "note": "Associative.", "ωB97M-V": 110.1, "PBE0-D3(BJ)": 118.6, "r²SCAN-D4": 114.3, "LC-ωPBE-D3(BJ)": 125.6, "CCSD(T)": 107.9, "ωB97M-V in C-PCM": 103.5}, {"member": "Si(OH)₃–CH₂F", "note": "Associative.", "ωB97M-V": 147.7, "PBE0-D3(BJ)": 148.0, "r²SCAN-D4": 132.5, "LC-ωPBE-D3(BJ)": 156.9, "CCSD(T)": 156.0, "ωB97M-V in C-PCM": 150.2}, {"member": "Si(OH)₃–CH₂Cl", "note": "Associative.", "ωB97M-V": 146.8, "PBE0-D3(BJ)": 143.3, "r²SCAN-D4": 133.4, "LC-ωPBE-D3(BJ)": 161.9, "CCSD(T)": 152.1, "ωB97M-V in C-PCM": 150.4}, {"member": "Si(OH)₃–CF₃", "note": "Associative.", "ωB97M-V": 78.8, "PBE0-D3(BJ)": 84.6, "r²SCAN-D4": 78.8, "LC-ωPBE-D3(BJ)": 91.8, "ωB97M-V in C-PCM": 85.9}], "agreement": {"margin": 4.0, "all methods": {"on_each_member's_sign": {"agree": 10, "disagree": 0}, "on_each_pair's_order": {"agree": 35, "disagree": 3, "too_close_to_tell": 7}}, "PBE0-D3(BJ) against ωB97M-V": {"on_each_member's_sign": {"agree": 10, "disagree": 0}, "on_each_pair's_order": {"agree": 41, "disagree": 0, "too_close_to_tell": 4}, "mean_difference": -0.14, "mean_absolute_difference_as_percent_of_the_mean_size": 2.6, "mean_absolute_difference_in_changes_between_members_as_percent_of_their_mean_size": 15.0}, "r²SCAN-D4 against ωB97M-V": {"on_each_member's_sign": {"agree": 10, "disagree": 0}, "on_each_pair's_order": {"agree": 37, "disagree": 1, "too_close_to_tell": 7}, "mean_difference": -12.2, "mean_absolute_difference_as_percent_of_the_mean_size": 10.0, "mean_absolute_difference_in_changes_between_members_as_percent_of_their_mean_size": 29.2}, "LC-ωPBE-D3(BJ) against ωB97M-V": {"on_each_member's_sign": {"agree": 10, "disagree": 0}, "on_each_pair's_order": {"agree": 37, "disagree": 1, "too_close_to_tell": 7}, "mean_difference": 8.18, "mean_absolute_difference_as_percent_of_the_mean_size": 6.3, "mean_absolute_difference_in_changes_between_members_as_percent_of_their_mean_size": 18.0}, "ωB97M-V in C-PCM against ωB97M-V": {"on_each_member's_sign": {"agree": 10, "disagree": 0}, "on_each_pair's_order": {"agree": 42, "disagree": 0, "too_close_to_tell": 3}, "mean_difference": 4.38, "mean_absolute_difference_as_percent_of_the_mean_size": 4.4, "mean_absolute_difference_in_changes_between_members_as_percent_of_their_mean_size": 16.8}, "CCSD(T) against ωB97M-V": {"on_each_member's_sign": {"agree": 8, "disagree": 0}, "on_each_pair's_order": {"agree": 26, "disagree": 0, "too_close_to_tell": 2}, "mean_difference": 7.54, "mean_absolute_difference_as_percent_of_the_mean_size": 5.9, "mean_absolute_difference_in_changes_between_members_as_percent_of_their_mean_size": 14.5}}}, {"quantity": "the path's highest free energy above the separate reactants at 25 °C, in kJ/mol", "methods_and_checks": ["Each cluster is a free molecule, whose name gives the bond that breaks after a dash, or as atoms 1 and 2 of its SMILES, and one step's rate isn't a film's etch rate. The functionals' values are def2-TZVPD single points by PySCF 2.15.1, in SMD water unless another continuum is named, on B3LYP-D4's structures, which a learned potential proposed, and with B3LYP-D4's vibrations. Any CCSD(T) is Psi4 1.11's DLPNO, with MP2's correction to the basis limit and ωB97M-V's solvation. The separate reactants are the cluster alone, and the etchant with its waters, each at 1 mol/L but for water, which is pure. Every method's barrier is along the path whose top is the lowest found by ωB97M-V, though it may start from a minimum beside that path, and every method's highest free energy is on that same path, which needn't be the lowest by the other methods. These calculations missed their check against measurements. ωB97M-V's barriers are 13 kJ/mol (17%) off on average for molecules in water, and order 49 of 53 clearly different pairs rightly, but its differences are about as far off as the measured ones are large. Against films' etch rates it's 27 kJ/mol (30%) off for Si, Ge and their compounds, and 44 (54%) too low for metals' oxides. It orders only 24 of 35 clear pairs of films rightly, and wrongly makes nitride faster than silica in dilute HF, and Ge slower than Si in H₂O₂."], "members": [{"member": "Si(OH)₃–CH₃", "ωB97M-V": 161.0, "PBE0-D3(BJ)": 159.4, "r²SCAN-D4": 145.7, "LC-ωPBE-D3(BJ)": 165.0, "CCSD(T)": 170.2, "ωB97M-V in C-PCM": 165.1}, {"member": "Si(OH)₃–C₂H₅", "ωB97M-V": 161.6, "PBE0-D3(BJ)": 161.2, "r²SCAN-D4": 146.9, "LC-ωPBE-D3(BJ)": 165.6, "CCSD(T)": 171.3, "ωB97M-V in C-PCM": 162.4}, {"member": "Si(OH)₃–CH=CH₂", "ωB97M-V": 135.8, "PBE0-D3(BJ)": 130.1, "r²SCAN-D4": 111.8, "LC-ωPBE-D3(BJ)": 140.7, "CCSD(T)": 143.9, "ωB97M-V in C-PCM": 143.1}, {"member": "Si(OH)₃–C≡CH", "ωB97M-V": 80.7, "PBE0-D3(BJ)": 82.6, "r²SCAN-D4": 75.2, "LC-ωPBE-D3(BJ)": 92.7, "CCSD(T)": 91.7, "ωB97M-V in C-PCM": 94.6}, {"member": "Si(OH)₃–C₆H₅", "ωB97M-V": 126.1, "PBE0-D3(BJ)": 124.7, "r²SCAN-D4": 109.0, "LC-ωPBE-D3(BJ)": 129.2, "ωB97M-V in C-PCM": 133.7}, {"member": "Si(OH)₃–CH₂OH", "ωB97M-V": 152.7, "PBE0-D3(BJ)": 147.4, "r²SCAN-D4": 131.5, "LC-ωPBE-D3(BJ)": 153.7, "CCSD(T)": 163.6, "ωB97M-V in C-PCM": 156.2}, {"member": "Si(OH)₃–CH₂NH₂", "ωB97M-V": 76.8, "PBE0-D3(BJ)": 77.6, "r²SCAN-D4": 70.5, "LC-ωPBE-D3(BJ)": 88.7, "CCSD(T)": 78.2, "ωB97M-V in C-PCM": 71.6}, {"member": "Si(OH)₃–CH₂F", "ωB97M-V": 147.7, "PBE0-D3(BJ)": 148.0, "r²SCAN-D4": 132.5, "LC-ωPBE-D3(BJ)": 156.9, "CCSD(T)": 156.0, "ωB97M-V in C-PCM": 150.2}, {"member": "Si(OH)₃–CH₂Cl", "ωB97M-V": 146.8, "PBE0-D3(BJ)": 143.3, "r²SCAN-D4": 133.4, "LC-ωPBE-D3(BJ)": 161.9, "CCSD(T)": 152.1, "ωB97M-V in C-PCM": 150.4}, {"member": "Si(OH)₃–CF₃", "ωB97M-V": 77.3, "PBE0-D3(BJ)": 84.6, "r²SCAN-D4": 74.3, "LC-ωPBE-D3(BJ)": 91.8, "ωB97M-V in C-PCM": 85.9}], "agreement": {"margin": 4.0, "all methods": {"on_each_member's_sign": {"agree": 10, "disagree": 0}, "on_each_pair's_order": {"agree": 35, "disagree": 2, "too_close_to_tell": 8}}, "PBE0-D3(BJ) against ωB97M-V": {"on_each_member's_sign": {"agree": 10, "disagree": 0}, "on_each_pair's_order": {"agree": 39, "disagree": 0, "too_close_to_tell": 6}, "mean_difference": -0.76, "mean_absolute_difference_as_percent_of_the_mean_size": 2.2, "mean_absolute_difference_in_changes_between_members_as_percent_of_their_mean_size": 11.0}, "r²SCAN-D4 against ωB97M-V": {"on_each_member's_sign": {"agree": 10, "disagree": 0}, "on_each_pair's_order": {"agree": 37, "disagree": 0, "too_close_to_tell": 8}, "mean_difference": -13.6, "mean_absolute_difference_as_percent_of_the_mean_size": 10.7, "mean_absolute_difference_in_changes_between_members_as_percent_of_their_mean_size": 20.1}, "LC-ωPBE-D3(BJ) against ωB97M-V": {"on_each_member's_sign": {"agree": 10, "disagree": 0}, "on_each_pair's_order": {"agree": 36, "disagree": 1, "too_close_to_tell": 8}, "mean_difference": 7.97, "mean_absolute_difference_as_percent_of_the_mean_size": 6.3, "mean_absolute_difference_in_changes_between_members_as_percent_of_their_mean_size": 15.4}, "ωB97M-V in C-PCM against ωB97M-V": {"on_each_member's_sign": {"agree": 10, "disagree": 0}, "on_each_pair's_order": {"agree": 40, "disagree": 0, "too_close_to_tell": 5}, "mean_difference": 4.67, "mean_absolute_difference_as_percent_of_the_mean_size": 4.5, "mean_absolute_difference_in_changes_between_members_as_percent_of_their_mean_size": 14.8}, "CCSD(T) against ωB97M-V": {"on_each_member's_sign": {"agree": 8, "disagree": 0}, "on_each_pair's_order": {"agree": 25, "disagree": 0, "too_close_to_tell": 3}, "mean_difference": 7.99, "mean_absolute_difference_as_percent_of_the_mean_size": 6.0, "mean_absolute_difference_in_changes_between_members_as_percent_of_their_mean_size": 9.6}}}, {"quantity": "the free energy of the whole reaction with the neutral reagent, between separate molecules with no explicit water at 25 °C, in kJ/mol", "methods_and_checks": ["Each cluster is a free molecule, whose name gives the bond that breaks after a dash, or as atoms 1 and 2 of its SMILES, and one step's rate isn't a film's etch rate. The functionals' values are def2-TZVPD single points by PySCF 2.15.1, in SMD water unless another continuum is named, on B3LYP-D4's structures, which a learned potential proposed, and with B3LYP-D4's vibrations. Any CCSD(T) is Psi4 1.11's DLPNO, with MP2's correction to the basis limit and ωB97M-V's solvation. The separate reactants are the cluster alone, and the etchant with its waters, each at 1 mol/L but for water, which is pure.", "Against eight measured equilibria, ωB97M-V's net reactions are 28 kJ/mol (109%) too favourable for the four in which HF replaces a borate's OH, and 6 (47%) off on average for the rest.", "Against the NBS tables (Wagman et al., J. Phys. Chem. Ref. Data 11, Suppl. 2, 1982), ωB97M-V in SMD hydrates a lone HF 14 kJ/mol (43%) too weakly, and a water 4 kJ/mol (16%) too strongly, which by itself makes the side with HF too high."], "members": [{"member": "Si(OH)₃–CH₃", "ωB97M-V": -133.4, "PBE0-D3(BJ)": -126.5, "r²SCAN-D4": -139.9, "LC-ωPBE-D3(BJ)": -127.5, "CCSD(T)": -135.2, "ωB97M-V in C-PCM": -139.3}, {"member": "Si(OH)₃–C₂H₅", "ωB97M-V": -141.0, "PBE0-D3(BJ)": -134.4, "r²SCAN-D4": -147.9, "LC-ωPBE-D3(BJ)": -134.8, "CCSD(T)": -142.8, "ωB97M-V in C-PCM": -145.0}, {"member": "Si(OH)₃–CH=CH₂", "ωB97M-V": -137.4, "PBE0-D3(BJ)": -129.7, "r²SCAN-D4": -142.1, "LC-ωPBE-D3(BJ)": -131.9, "CCSD(T)": -138.5, "ωB97M-V in C-PCM": -141.1}, {"member": "Si(OH)₃–C≡CH", "ωB97M-V": -103.0, "PBE0-D3(BJ)": -93.7, "r²SCAN-D4": -102.7, "LC-ωPBE-D3(BJ)": -99.8, "CCSD(T)": -102.0, "ωB97M-V in C-PCM": -104.7}, {"member": "Si(OH)₃–C₆H₅", "ωB97M-V": -144.7, "PBE0-D3(BJ)": -136.5, "r²SCAN-D4": -148.8, "LC-ωPBE-D3(BJ)": -138.0, "CCSD(T)": -144.8, "ωB97M-V in C-PCM": -145.5}, {"member": "Si(OH)₃–CH₂OH", "ωB97M-V": -152.4, "PBE0-D3(BJ)": -146.9, "r²SCAN-D4": -159.0, "LC-ωPBE-D3(BJ)": -147.7, "CCSD(T)": -155.0, "ωB97M-V in C-PCM": -155.8}, {"member": "Si(OH)₃–CH₂NH₂", "ωB97M-V": -152.2, "PBE0-D3(BJ)": -146.1, "r²SCAN-D4": -158.9, "LC-ωPBE-D3(BJ)": -146.6, "CCSD(T)": -154.6, "ωB97M-V in C-PCM": -150.6}, {"member": "Si(OH)₃–CH₂F", "ωB97M-V": -156.1, "PBE0-D3(BJ)": -150.4, "r²SCAN-D4": -161.5, "LC-ωPBE-D3(BJ)": -151.7, "CCSD(T)": -159.1, "ωB97M-V in C-PCM": -160.0}, {"member": "Si(OH)₃–CH₂Cl", "ωB97M-V": -146.3, "PBE0-D3(BJ)": -140.0, "r²SCAN-D4": -151.9, "LC-ωPBE-D3(BJ)": -141.3, "CCSD(T)": -147.8, "ωB97M-V in C-PCM": -150.0}, {"member": "Si(OH)₃–CF₃", "ωB97M-V": -169.1, "PBE0-D3(BJ)": -167.1, "r²SCAN-D4": -172.7, "LC-ωPBE-D3(BJ)": -167.4, "CCSD(T)": -173.7, "ωB97M-V in C-PCM": -168.3}], "agreement": {"margin": 4.0, "all methods": {"on_each_member's_sign": {"agree": 10, "disagree": 0}, "on_each_pair's_order": {"agree": 36, "disagree": 0, "too_close_to_tell": 9}}, "PBE0-D3(BJ) against ωB97M-V": {"on_each_member's_sign": {"agree": 10, "disagree": 0}, "on_each_pair's_order": {"agree": 38, "disagree": 0, "too_close_to_tell": 7}, "mean_difference": 6.43, "mean_absolute_difference_as_percent_of_the_mean_size": 4.5, "mean_absolute_difference_in_changes_between_members_as_percent_of_their_mean_size": 11.3}, "r²SCAN-D4 against ωB97M-V": {"on_each_member's_sign": {"agree": 10, "disagree": 0}, "on_each_pair's_order": {"agree": 37, "disagree": 0, "too_close_to_tell": 8}, "mean_difference": -4.98, "mean_absolute_difference_as_percent_of_the_mean_size": 3.5, "mean_absolute_difference_in_changes_between_members_as_percent_of_their_mean_size": 12.1}, "LC-ωPBE-D3(BJ) against ωB97M-V": {"on_each_member's_sign": {"agree": 10, "disagree": 0}, "on_each_pair's_order": {"agree": 38, "disagree": 0, "too_close_to_tell": 7}, "mean_difference": 4.89, "mean_absolute_difference_as_percent_of_the_mean_size": 3.4, "mean_absolute_difference_in_changes_between_members_as_percent_of_their_mean_size": 8.9}, "CCSD(T) against ωB97M-V": {"on_each_member's_sign": {"agree": 10, "disagree": 0}, "on_each_pair's_order": {"agree": 38, "disagree": 0, "too_close_to_tell": 7}, "mean_difference": -1.79, "mean_absolute_difference_as_percent_of_the_mean_size": 1.4, "mean_absolute_difference_in_changes_between_members_as_percent_of_their_mean_size": 9.4}, "ωB97M-V in C-PCM against ωB97M-V": {"on_each_member's_sign": {"agree": 10, "disagree": 0}, "on_each_pair's_order": {"agree": 37, "disagree": 0, "too_close_to_tell": 8}, "mean_difference": -2.47, "mean_absolute_difference_as_percent_of_the_mean_size": 2.1, "mean_absolute_difference_in_changes_between_members_as_percent_of_their_mean_size": 14.2}}}]}